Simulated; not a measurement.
{"formula": "Ti5Si2.25Ga0.75", "space_group": "P6_3/mcm", "property": "random alloy", "of": {"alloy": "Ti5(Si1-xGax)3", "x": 0.25}, "method": {"name": "r²SCAN on a special quasirandom cell of 64 atoms, at 0 K and without the entropy of mixing", "program": "The DFT code, and icet 4.0 for the arrangement", "known_error": "We have no test on such alloys, and in our tests on eight alloys of two metals, the mixing energy missed the measured or fitted one by 17 meV per atom on average, and by 48 in Cu–Au."}, "notes": ["In our tests on metals, r²SCAN made strong magnets' moments 14% too large on average, and gave moments to many that have no magnetic order, which can also shift a mixing energy.", "The distances are means over each shared site's 11 nearest atoms.", "The formation energy is relative to ω-Ti (lower in r²SCAN than its usual form), α-Ga and diamond Si."], "caution": "Some of these results are doubtful; see the notes after them.", "structure": {"cell": {"a": 7.474, "c": 5.16}, "sites": [["Ti", "4d", "1/3", "2/3", 0], ["Ti", "6g", 0.2485, 0, 0.25], [{"Si": 0.75, "Ga": 0.25}, "6g", 0.6086, 0, 0.25]], "relaxed_in": "r²SCAN", "starting_structure": "one between the relaxed Ti5Si3 and Ti5Ga3, both begun in the structure of Ti5Si3, which is a measured one from the Crystallography Open Database"}, "values": {"mixing_energy_meV_per_atom": -2.3, "interaction_parameter_eV_per_shared_site": -0.033, "formation_energy_eV_per_atom": -0.724, "net_spin_moment_μB_per_atom": 0.0, "mean_sizes_of_spin_moments_in_atomic_spheres_μB": {"Ti": 0.09}, "density_g_per_cm3": 4.72, "volume_Å3_per_atom": 15.6, "volume_above_vegards_law_percent": 0.0, "mean_nearest_neighbour_distances_Å": {"Ti–Si": 2.65, "Ti–Ga": 2.69, "Si–Si": 3.06, "Si–Ga": 3.03, "Ga–Ga": 3.05}}, "ground_state": {"method": "r²SCAN", "program": "dft", "energy_above_hull_meV_per_atom": 4}, "notes_on_the_results": {"notes": ["Those differ slightly, which adds to the error of any difference between the runs, and can by itself fail a check.", "Among measured and predicted phases the hull is of Ti5Si3 (P6_3/mcm) and Ti5Ga3 (I4/mcm), and lies 6 meV per atom below the end members in this structure, from which the mixing energy is taken.", "The mixing energy takes the end members on the cell's own k-points, and would be −2.5 meV per atom with them on their usual meshes. In our tests on small cells of metals, the k-points left errors of up to 4 meV per atom in the mixing energy.", "The cell's spins were started in the ferromagnetic order that was found for Ti5Ga3. No other start was tried, so a lower state may exist, and a real alloy's spins may be disordered. The mixing energy is taken from each end member's own lowest state, which for Ti5Si3 has no moments.", "Of its spins, 4 of the 9 on Ti ended against the net moment, and 4 of the 9 on Ti had turned over.", "The structure is the supercell's average, in Ti5Si3's symmetry, and the atoms lie up to 0.07 Å from its sites. A learned potential took the relaxation's first steps, and DFT finished it."]}, "run_times": {"this_property": ["r²SCAN single point, 10 runs (16 atoms): from 6 s (175 k-points, light settings) to 49 s (175 k-points, spin-polarised, light settings) on 4 vCPUs, summing to 2.9 min.", "r²SCAN single point, 3 runs (spin-polarised, light settings): from 6 s (16 atoms, 175 k-points) to 2.1 min (32 atoms, 126 k-points) on 16 vCPUs, summing to 3.1 min.", "r²SCAN relaxation, 2 runs (16 atoms): 7 s (200 k-points, 6 steps) and 13 s (490 k-points, 4 steps) on 16 vCPUs (AMD EPYC).", "r²SCAN single point with band energies (16 atoms, 216 k-points, bands at 104 k-points): 27 s on 16 vCPUs (AMD EPYC 7R43).", "The learned potential PET-MAD, first guess at the structure, which DFT may not use (16 atoms): 24 s on 4 vCPUs (Intel Xeon).", "r²SCAN single point, 5 runs (16 atoms): from 11 s (175 k-points, light settings) to 85 s (175 k-points, spin-polarised, light settings) on 4 vCPUs (AMD EPYC), summing to 2.6 min.", "r²SCAN single point, 15 runs: from 8 s (16 atoms, 252 k-points, spin-polarised, light settings) to 8.7 min (64 atoms, 112 k-points, spin-polarised) on 16 vCPUs (AMD EPYC), summing to 25 min.", "r²SCAN relaxation, 5 runs (spin-polarised): from 16 s (16 atoms, 175 k-points, 5 steps) to 30 min (64 atoms, 48 k-points, 4 steps) on 16 vCPUs (AMD EPYC), summing to 51 min.", "r²SCAN single point, 3 runs (spin-polarised, light settings): from 31 s (16 atoms, 175 k-points) to 2.1 min (32 atoms, 144 k-points) on 16 vCPUs (AMD EPYC), summing to 4.5 min.", "r²SCAN single point (16 atoms, 175 k-points, spin-polarised, light settings): 2.3 min on 4 vCPUs (AMD EPYC).", "r²SCAN single point with band energies (16 atoms, 480 k-points, bands at 104 k-points, spin-polarised): 35 s on 16 vCPUs (AMD EPYC).", "The learned potential PET-OMat, relaxations of the shaken end members, with the choice of their supercell (64 atoms): 28 s on 4 vCPUs (Intel Xeon).", "icet and the learned potential PET-OMat, search for a special quasirandom structure, and its relaxation to start DFT from (64 atoms): 26 s on 4 vCPUs (Intel Xeon).", "Together these used 23 vCPU-hours.", "Its runs, timed or not, include those on its pure end members."]}}